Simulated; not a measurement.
{"formula": "Ba8V7O22", "space_group": "C2/m", "property": "electronic permittivity and Born charges", "method": {"name": "HSE06 perturbation theory, with the ions held, on the structure from r²SCAN+U (U = 1 eV on V)", "program": "dft", "known_error": "In our tests of HSE06 on 15 magnetic insulators, beside four in which it gave no value or didn't finish, the electronic permittivity was typically 6% from the measured one, and no crystal's mean error was much over 10%, except in two compounds of Eu, whose values were 20 and 51% too high."}, "notes": ["The remaining notes are on the crystal's structure and ground state.", "In our tests on oxides, the gap in r²SCAN with a U missed measured ones by 0.5 eV on average, and was about as often too wide as too narrow.", "r²SCAN+U can choose the wrong magnetic order, or give one to a crystal that really has none.", "With a U, an order of the d orbitals can distort a crystal far more than it really does."], "caution": "The crystal's structure or ground state is in some doubt; see the notes after the results.", "values": {"electronic_permittivity": null, "refractive_index": null, "principal_refractive_indices": null, "birefringence": null, "reflectance_below_the_gap": null, "electronic_polarisability_Å3_per_formula_unit": null, "electronic_permittivity_tensor": null, "born_charges_e": null}, "structure": {"cell": {"a": 10.033, "b": 5.775, "c": 19.442, "beta": 100.34}, "sites": [["Ba", "4i", 0.1198, 0, 0.3157], ["Ba", "4i", 0.1808, 0, 0.5435], ["Ba", "4i", 0.3171, 0, 0.9526], ["Ba", "4i", 0.3911, 0, 0.1674], ["V", "2a", 0, 0, 0], ["V", "4i", 0.046, 0, 0.1339], ["V", "4i", 0.2549, 0, 0.7679], ["V", "4i", 0.4626, 0, 0.3963], ["O", "4i", 0.0991, 0, 0.7997], ["O", "4i", 0.1714, 0, 0.0615], ["O", "4i", 0.2559, 0, 0.68], ["O", "4i", 0.3174, 0, 0.4317], ["O", "4i", 0.4114, 0, 0.3083], ["O", "8j", 0.0532, 0.2258, 0.934], ["O", "8j", 0.0545, 0.2561, 0.4241], ["O", "8j", 0.1495, 0.2509, 0.1921]], "relaxed_in": "r²SCAN+U (U = 1 eV on V)", "starting_structure": "a measured one from the Crystallography Open Database"}, "ground_state": {"method": "r²SCAN+U", "program": "dft", "energy_above_hull_meV_per_atom": 0, "magnetic_order": "ferromagnetic", "kind_of_order_is_decided_in_this_method": false}, "notes_on_the_results": {"notes": ["No permittivity is given. In HSE06 the crystal doesn't keep its magnetic order.", "The remaining notes are on the crystal's structure and ground state.", "The crystal's relaxation began in space group R-3m with 37 atoms in the primitive cell, and didn't keep that symmetry.", "The lowest calculated mixture of competing phases rests on the fitted energy of V, with which that metal's compounds are usually off by 0.1 eV for each of its atoms, and seldom by over 0.3. Alloys and other metal-rich compounds of V are left out in r²SCAN+U, and one of them might lower the mixture.", "The magnetic order is undecided, since an order that lay near or below parallel spins in rougher runs has no final run on this structure."]}, "run_times": {"this_property": ["HSE06 single point (37 atoms, 16 k-points, spin-polarised): 64 min on 16 vCPUs (AMD EPYC)."]}}